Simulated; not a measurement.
{"formula": "BiCuOSe", "space_group": "P4/nmm", "property": "sound speeds, the Debye temperature, and rough estimates of the thermal conductivity", "method": {"name": "Christoffel's equation for sound, starting from the crystal as relaxed in revPBE+D3", "program": "dft", "run_in": "revPBE+D3", "by_quantity": ["Debye temperature, longitudinal speed of sound, transverse speed of sound: revPBE+D3, from the elastic constants"], "in_general": "The elastic constants, from strained cells in the ground state's own method, give the speeds and the Debye temperature. Cahill's model gives the conductivity of a glass, and Slack's formula a rough one for the crystal, with no scattering calculated and the anharmonicity guessed from Poisson's ratio. In our test on 51 measured crystals, with r²SCAN's elastic constants, Slack's was typically off by a factor of 2.6, either way. The ground state's own program gives the stresses. Our own scripts fit the elastic constants to them, and apply the published formulas."}, "values": {"longitudinal_sound_speed_of_a_polycrystal_in_km/s": 3.95, "shear_sound_speed_of_a_polycrystal_in_km/s": 2.07, "Debye_mean_of_the_sound_speeds_in_km/s": 2.3, "highest_sound_speed_in_any_direction_in_km/s": 4.24, "lowest_sound_speed_in_any_direction_in_km/s": 1.78, "acoustic_impedance_of_a_polycrystal_in_MRayl": 36.1, "Debye_temperature_from_the_elastic_constants_in_K": 268, "least_lattice_thermal_conductivity_at_300_K_by_Cahill's_model_in_W/(m_K)": 0.65, "lattice_thermal_conductivity_at_300_K_by_Slack's_formula_in_W/(m_K)": 3.4}, "structure": {"origin_choice": 2, "cell": {"a": 3.899, "c": 8.784}, "sites": [["Bi", "2c", 0.25, 0.25, 0.355], ["Cu", "2a", 0.75, 0.25, 0], ["O", "2b", 0.75, 0.25, 0.5], ["Se", "2c", 0.25, 0.25, 0.8241]], "relaxed_in": "revPBE+D3", "starting_structure": "a calculated one from the Materials Project"}, "notes_on_the_results": {"notes": ["Sound, from the elastic constants by the DFT code's revPBE+D3: in a polycrystal 3.95 km/s lengthwise and 2.07 in shear, from a bulk modulus of 90.4 GPa, a shear modulus of 39.2 GPa and a density of 9.14 g/cm³. Its acoustic impedance is 36.1 MRayl.", "The three waves' speeds in km/s are 4.13, 2.33 and 2.13 along a; 3.36, 2.13 and 2.13 along c. Over all directions they range from 1.78 to 4.24.", "Debye temperature: 268 K, from a mean speed of 2.30 km/s, which is over the single crystal's directions and weights the slowest waves most.", "Cahill's model gives 0.65 W/(m K) at 300 K for the conductivity that its lattice would have as a glass, which is roughly the least that it could have.", "Slack's formula gives 3.4 W/(m K) at 300 K, for 8 atoms in the primitive cell and a Grüneisen parameter of 1.84, which is only guessed from Poisson's ratio, 0.31. No scattering of phonons was calculated."]}, "run_times": {"this_calculation": ["revPBE+D3 relaxation in a fixed cell for the elastic constants, 2 runs (8 atoms, 384 k-points): 17 s (4 steps) and 18 s (5 steps) on 16 vCPUs (Intel Xeon).", "revPBE+D3 relaxation in a fixed cell for the elastic constants, 3 runs (8 atoms, 384 k-points): from 10 s (1 step) to 16 s (3 steps) on 4 vCPUs (AMD EPYC), summing to 41 s.", "Together these used 12 vCPU-minutes."]}}